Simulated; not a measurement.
{"formula": "TiCu6Zn6", "space_group": "Immm", "property": "altermagnetism and spin splitting", "method": {"name": "r²SCAN", "program": "dft", "known_error": "Its classing of a given order agreed with a second analysis for all 137 antiferromagnets in our tests, so it is as sure as the calculated order and structure."}, "notes": ["The remaining notes are on the crystal's structure and ground state.", "r²SCAN can give a metal moments that are too large, or that the real one lacks, and can choose the wrong order."], "values": {"is_altermagnet": false, "largest_spin_moment_within_a_sphere_μB": 1.13}, "structure": {"cell": {"a": 4.832, "b": 8.361, "c": 8.522}, "sites": [["Ti", "2a", 0, 0, 0], ["Cu", "4h", 0, 0.2716, 0.5], ["Cu", "8k", 0.25, 0.25, 0.25], ["Zn", "4g", 0, 0.3391, 0], ["Zn", "4i", 0, 0, 0.3447], ["Zn", "4j", 0.5, 0, 0.1873]], "relaxed_in": "r²SCAN", "starting_structure": "a calculated one from the Alexandria database"}, "ground_state": {"method": "r²SCAN", "program": "dft", "energy_above_hull_meV_per_atom": 50, "magnetic_order": "antiferromagnetic"}, "notes_on_the_results": {"notes": ["In the calculated order, spins are parallel out to 4.83 Å, and opposed in all of the Ti–Ti pairs at 6.44 Å and in none at 8.36 Å. The real crystal's pattern can be another.", "It isn't an altermagnet, since a translation takes one spin's atoms to the other's, which makes the two spins' bands the same at every k-point. None of the orders that were searched is one."]}}